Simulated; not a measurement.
{"formula": "Co2Pt7", "space_group": "Fmmm", "property": "electric field gradients and quadrupole couplings", "method": {"name": "r²SCAN", "program": "dft", "known_error": "These runs use the DFT code's usual PAW data, as the ground state did."}, "notes": ["The gradients are for atoms at rest. Vzz is the tensor's principal value of largest size. A coupling is the size of eQVzz/h, for the isotope's tabulated quadrupole moment Q (Stone, IAEA, INDC(NDS)-0833, 2021). A site's number counts its element's sites in the structure's order.", "Spin–orbit coupling is left out, which can move the gradients at and beside Pt. In our tests it moved some heavy elements' by next to nothing, and Bi's in Bi₂Se₃ by over half.", "The gradients are those of the magnetic state, whose order, uneven filling of the orbitals or slight distortion can give a site a gradient or an asymmetry that the structure's symmetry forbids. Where it makes a site's atoms differ, the largest is given. An NQR line leaves out the hyperfine field of that order, which would split it.", "The remaining notes are on the crystal's structure and ground state.", "r²SCAN can give a metal moments that are too large, or that the real one lacks, and can choose the wrong order."], "caution": "Some of these results are doubtful; see the notes after them.", "values": {"sites": {"Co": {"Vzz_1e21_V_per_m2": -4.61, "asymmetry": 0.02, "isotope": "59Co", "quadrupole_coupling_size_MHz": 46.8, "highest_NQR_line_MHz": 10.0}, "Pt1": {"Vzz_1e21_V_per_m2": -6.45, "asymmetry": 0.53, "Vzz_axis": "along c"}, "Pt2": {"Vzz_1e21_V_per_m2": -2.32, "asymmetry": 0.11, "Vzz_axis": "along a"}, "Pt3": {"Vzz_1e21_V_per_m2": -3.32, "asymmetry": 0.93, "Vzz_axis": "at 53° to its shortest bond (to Co)"}}}, "structure": {"cell": {"a": 3.855, "b": 11.635, "c": 11.658}, "sites": [["Co", "8h", 0, 0.3316, 0], ["Pt", "4a", 0, 0, 0], ["Pt", "8i", 0, 0, 0.3358], ["Pt", "16m", 0, 0.1696, 0.159]], "relaxed_in": "r²SCAN", "starting_structure": "a guess, made by putting other elements into another crystal's structure, and relaxing or resizing it with learned potentials"}, "ground_state": {"method": "r²SCAN", "program": "dft", "energy_above_hull_meV_per_atom": 0, "magnetic_order": "ferromagnetic"}, "notes_on_the_results": {"notes": ["By Löwdin's projections in the DFT code, Pt1's d orbitals hold 8.96 electrons, and dxy + dx²−y² − (dxz + dyz)/2 − dz² is +0.05, with z along the axis of Vzz; Pt2's d orbitals hold 8.99 electrons, and dxy + dx²−y² − (dxz + dyz)/2 − dz² is +0.07, with z along the axis of Vzz; Pt3's d orbitals hold 9.00 electrons, and dxy + dx²−y² − (dxz + dyz)/2 − dz² is +0.05, with z along the axis of Vzz. These counts move charge from anions to cations, so they compare only between sites with like neighbours, and to about 0.03 electron. A positive imbalance makes Vzz more positive, but uneven p orbitals, which aren't counted, often outweigh it.", "The gradient at Pt1, Pt2 and Pt3 is what is left of large parts that cancel.", "At Co, a coarser mesh of k-points may change the gradient by up to a quarter, or by 0.04 × 10²¹ V/m² where it is small.", "We haven't compared a gradient at Pt1, Pt2 and Pt3 with measurement, so the known error doesn't cover it.", "Where the asymmetry is near 1, Vzz's sign and axis say little."]}, "run_times": {"this_property": ["r²SCAN single point with electric field gradients (9 atoms, 3,000 k-points, spin-polarised): 1.7 min on 16 vCPUs (Intel Xeon).", "r²SCAN single point with electric field gradients on a coarser k-mesh as a check (9 atoms, 1,536 k-points, spin-polarised): 1.8 min on 16 vCPUs (Intel Xeon).", "r²SCAN single point (9 atoms, 1,296 k-points, spin-polarised): 90 s on 16 vCPUs (AMD EPYC).", "Together these used 79 vCPU-minutes."]}}